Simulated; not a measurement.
{"material": "amorphous Si₅₆Ca₃₅Al₉ oxynitride with 15% N", "family": "silicate glasses and oxynitrides", "design": {"base": "Si", "second": "Al", "second_percent": 9, "third": "Ca", "third_percent": 35, "fourth": null, "fourth_percent": 0, "nitrogen": 15}, "nominal_atomic_percent": {"Al": 3.61, "Ca": 14.04, "N": 8.98, "O": 50.9, "Si": 22.46}, "method": "One cell of this glass, which learned potentials quenched from the melt and DFT then relaxed. One cell's values scatter about the glass's. Springs kept the hot anions from pairing. So fast a quench leaves more disorder than a real glass has, and the composition may really crystallise or unmix. VASP then calculated the cells in r²SCAN+rVV10 at one k-point, without spin. A cell counts as relaxed if no force is over 0.15 eV/Å. A learned potential proposes how the ions follow a strain or a field, and directions in which it slides are pinned. That can leave one cell's modulus a fifth too high. The moduli are Voigt's averages, an upper bound. Neighbours are counted within 1.32 times the cation's usual distance to its three nearest anions, and their means are over the cations. The mean bond length averages each kind of bond's median. The formation energy is from the elements' crystals and molecules, whose runs had their own cutoff and k-meshes, with no correction. The electrons' responses are plain r²SCAN's. The spectrum is of independent electrons on a finer mesh, with the empty bands raised by HSE06's shift. Tauc's line is fitted where α is 30,000 to 200,000 per cm, and no gap is given where it ends well below the cells' lowest transitions. The index is at 633 nm, from ε∞ in a finite field, with that spectrum's dispersion.", "check_against_measurements": {"summary": "Against measurements on dense films and bulk glasses of oxides and oxynitrides, this method's mean error, and its root-mean-square error in a change, were: density 1% low and 5% (45 cases); Young's modulus 18% low and 21% (29 cases); index 1% high and 3% (34 cases); dielectric constant κ 3% low and 37% (76 cases); Tauc gap 13% low and 23% (31 cases, and 1 with no value). Over amorphous materials of all sorts, they were 1% high and 2% for 50 bond lengths, and 1% high and 13% for 53 coordination numbers. No formation energy or thermal conductivity was compared.", "properties": {"density": {"bar": "met", "least_change_taken_as_resolved": "12%"}, "Young's modulus": {"bar": "missed, with an error in a change of 21% (23% among films), against a bar of 11% and 64% for predicting no change", "least_change_taken_as_resolved": "26%"}, "refractive index": {"bar": "missed, with an error in a change of 4.1% among films, against a bar of 3.5% and 19% for predicting no change", "least_change_taken_as_resolved": "7%"}, "dielectric constant κ": {"bar": "missed, with an error in a change of 37% (45% among films), against a bar of 15% and 90% for predicting no change", "least_change_taken_as_resolved": "45%"}, "Tauc gap": {"bar": "missed, with an error in a change of 23%, against a bar of 9% and 39% for predicting no change", "least_change_taken_as_resolved": "26%"}, "mean bond length": {"bar": "missed, with an error in a change of 2.7% among films, against a bar of 2% and 22% for predicting no change", "least_change_taken_as_resolved": "4%"}, "mean coordination number": {"bar": "missed, with an error in a change of 13% (15% among films), against a bar of 10% and 69% for predicting no change", "least_change_taken_as_resolved": "17%"}}}, "atoms_in_the_cell": {"Al": 3, "Ca": 14, "N": 9, "O": 51, "Si": 23}, "density_g_per_cm3": 2.806, "youngs_modulus_gpa": 77.787, "mean_coordination": 4.775, "mean_bond_length_angstrom": 2.017, "formation_energy_ev_per_atom": -2.861, "bulk_modulus_gpa": 55.67, "shear_modulus_gpa": 30.695, "failures": [], "structure_from_the_learned_potential": {"cubic_cell_side_angstrom": 11.002, "positions_angstrom": {"Al": [[0.934, 5.327, 8.221], [0.403, 3.475, 10.111], [0.437, 8.091, 3.824]], "Ca": [[3.054, 5.864, 4.753], [0.36, 2.524, 7.152], [2.193, 3.247, 1.844], [9.465, 0.734, 4.402], [10.721, 10.598, 9.007], [2.073, 0.039, 2.578], [7.717, 8.674, 6.453], [5.025, 3.16, 6.754], [2.078, 7.587, 0.872], [5.052, 6.64, 9.307], [8.287, 3.508, 8.579], [9.685, 5.094, 2.326], [9.059, 7.41, 9.874], [5.36, 2.658, 10.852]], "N": [[4.377, 9.512, 3.735], [9.061, 2.411, 6.266], [1.024, 8.689, 7.053], [8.873, 2.674, 2.527], [1.861, 4.519, 9.697], [7.258, 4.539, 6.785], [8.998, 1.114, 8.672], [6.531, 1.425, 7.318], [4.91, 9.964, 10.274]], "O": [[6.605, 9.825, 8.252], [3.534, 8.157, 6.086], [10.798, 9.445, 4.77], [7.153, 9.504, 3.866], [5.829, 0.769, 3.93], [0.802, 1.815, 9.482], [6.952, 8.07, 10.119], [0.364, 8.696, 2.19], [9.793, 7.042, 6.256], [8.78, 9.274, 1.874], [7.075, 3.197, 4.498], [6.033, 2.599, 2.204], [7.523, 2.5, 10.463], [2.211, 10.282, 5.124], [0.427, 4.962, 6.384], [2.703, 3.281, 7.4], [4.667, 4.278, 8.978], [2.471, 5.583, 2.314], [0.324, 0.343, 6.652], [3.149, 9.476, 1.224], [3.495, 1.987, 3.253], [9.453, 8.807, 8.058], [10.896, 3.369, 0.847], [9.232, 4.731, 4.843], [10.437, 4.137, 8.809], [4.932, 5.894, 2.923], [2.361, 6.32, 7.54], [4.788, 5.213, 5.873], [2.168, 7.925, 4.011], [7.486, 10.763, 10.557], [9.821, 6.923, 1.017], [3.315, 8.482, 8.686], [7.218, 7.282, 2.39], [2.068, 1.298, 0.734], [10.922, 6.408, 4.049], [10.942, 6.76, 8.627], [9.607, 1.087, 0.327], [3.418, 2.173, 9.68], [4.232, 10.881, 7.812], [6.041, 9.385, 1.495], [2.299, 10.724, 9.557], [4.741, 0.603, 1.425], [0.085, 1.269, 2.638], [6.277, 6.999, 7.335], [4.146, 4.045, 1.054], [6.802, 6.436, 4.778], [10.443, 9.082, 10.742], [8.471, 10.8, 6.166], [7.347, 4.849, 2.56], [4.084, 6.661, 0.443], [5.811, 10.058, 5.957]], "Si": [[4.941, 1.513, 2.786], [6.25, 5.803, 6.26], [3.71, 10.038, 9.093], [7.372, 3.211, 2.897], [8.154, 3.682, 5.654], [10.096, 2.026, 1.588], [10.08, 8.529, 1.191], [3.135, 3.696, 8.917], [6.567, 9.604, 9.875], [2.537, 7.884, 7.352], [7.288, 8.882, 2.359], [0.803, 10.025, 5.941], [3.192, 9.006, 4.71], [8.352, 1.125, 10.229], [2.166, 1.248, 10.17], [3.956, 5.534, 1.582], [8.252, 1.097, 7.114], [10.362, 5.728, 5.445], [5.808, 10.945, 7.336], [10.58, 7.842, 7.485], [6.512, 6.104, 3.22], [4.629, 10.016, 0.973], [5.722, 10.207, 4.355]]}}, "structure_relaxed_by_dft": {"cubic_cell_side_angstrom": 10.968, "positions_angstrom": {"Al": [[0.843, 5.343, 8.222], [0.368, 3.497, 10.084], [0.565, 7.949, 3.789]], "Ca": [[2.712, 5.467, 5.437], [0.276, 2.514, 7.134], [2.166, 3.347, 1.878], [9.524, 0.694, 4.42], [10.707, 10.553, 9.037], [2.077, 0.057, 2.497], [7.701, 8.646, 6.415], [5.079, 3.122, 6.668], [2.056, 7.55, 0.575], [5.087, 6.644, 9.244], [8.193, 3.488, 8.566], [9.641, 5.094, 2.313], [9.019, 7.367, 9.857], [5.273, 2.632, 10.817]], "N": [[4.47, 9.227, 3.736], [9.013, 2.412, 6.261], [1.006, 8.781, 7.072], [8.834, 2.627, 2.548], [1.831, 4.505, 9.589], [7.207, 4.528, 6.768], [9.004, 1.125, 8.647], [6.519, 1.396, 7.327], [4.914, 9.984, 10.292]], "O": [[6.578, 9.77, 8.254], [3.596, 8.273, 6.269], [10.806, 9.311, 4.697], [7.203, 9.544, 3.848], [5.671, 0.73, 4.002], [0.774, 1.846, 9.424], [6.924, 8.019, 10.113], [0.486, 8.572, 2.164], [9.769, 7.056, 6.242], [8.844, 9.248, 1.87], [7.016, 3.169, 4.494], [5.994, 2.538, 2.211], [7.451, 2.45, 10.441], [2.259, 10.138, 4.966], [0.411, 4.967, 6.354], [2.731, 3.488, 7.211], [4.675, 4.318, 8.905], [2.365, 5.675, 2.03], [0.354, 0.436, 6.335], [3.135, 9.386, 1.232], [3.435, 2.063, 3.295], [9.393, 8.824, 8.063], [10.837, 3.381, 0.852], [9.163, 4.716, 4.837], [10.334, 4.19, 8.812], [4.917, 5.922, 2.788], [2.28, 6.376, 7.527], [4.762, 5.2, 5.873], [2.206, 7.627, 4.284], [7.541, 10.681, 10.532], [9.803, 6.883, 0.991], [3.207, 8.46, 8.823], [7.264, 7.271, 2.398], [2.143, 1.444, 0.69], [10.851, 6.33, 4.005], [10.904, 6.812, 8.613], [9.606, 1.089, 0.317], [3.398, 2.202, 9.462], [4.204, 10.806, 7.813], [6.098, 9.392, 1.484], [2.283, 10.738, 9.567], [4.623, 0.549, 1.534], [0.122, 1.271, 2.61], [6.285, 7.012, 7.282], [4.121, 4.055, 1.024], [6.765, 6.395, 4.734], [10.526, 9.024, 10.713], [8.475, 10.759, 6.161], [7.308, 4.814, 2.534], [4.115, 6.666, 0.305], [5.821, 10.005, 5.956]], "Si": [[4.864, 1.52, 2.839], [6.224, 5.805, 6.221], [3.69, 10.021, 9.135], [7.329, 3.183, 2.891], [8.101, 3.668, 5.642], [10.064, 2.023, 1.591], [10.134, 8.472, 1.198], [3.138, 3.77, 8.788], [6.556, 9.563, 9.88], [2.499, 7.958, 7.411], [7.34, 8.873, 2.358], [0.845, 9.995, 5.802], [3.263, 8.802, 4.739], [8.34, 1.109, 10.202], [2.17, 1.328, 10.091], [3.917, 5.584, 1.489], [8.234, 1.085, 7.103], [10.282, 5.728, 5.418], [5.784, 10.882, 7.332], [10.536, 7.892, 7.468], [6.463, 6.098, 3.164], [4.622, 9.937, 1.03], [5.706, 10.107, 4.35]]}}, "run_times": ["melt and quench on the learned potential PET-MAD-S 1.6 (with VASP's single points, to correct its pressure), 6 runs (97 to 102 atoms): 7,084 to 9,636 s each on 4 vCPUs (AMD EPYC, Intel Xeon).", "r²SCAN+rVV10 relaxation in VASP, 6 runs (97 to 102 atoms): 235 to 1,463 s each on 16 vCPUs (AMD EPYC, Intel Xeon).", "r²SCAN response to a field in VASP, 4 runs (97 to 102 atoms): 692 to 1,970 s each on 16 vCPUs (AMD EPYC, Intel Xeon).", "r²SCAN+rVV10 force constants in VASP, 4 runs (97 to 102 atoms): 475 to 826 s each on 16 vCPUs (AMD EPYC, Intel Xeon).", "r²SCAN+rVV10 elastic constants in VASP, 6 runs (97 to 102 atoms): 687 to 1,558 s each on 16 vCPUs (AMD EPYC, Intel Xeon).", "HSE06 levels in VASP, 4 runs (97 to 102 atoms): 173 to 264 s each on 16 vCPUs (AMD EPYC, Intel Xeon).", "r²SCAN optical spectrum in VASP, 4 runs (97 to 102 atoms): 609 to 924 s each on 16 vCPUs (AMD EPYC, Intel Xeon)."]}